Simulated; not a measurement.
{"formula": "Si", "space_group": "Fd-3m", "property": "a first look at the phonon spectrum and its stability", "method": {"name": "harmonic phonons in a learned potential, starting from the crystal as relaxed in r²SCAN", "program": "the learned potential PET-OMat", "settings": {"potential": "PET-OMat"}, "run_in": "PET-OMat", "by_quantity": ["standard entropy: PET-OMat, harmonic, on a structure that the potential relaxed and DFT didn't, at 298 K", "heat capacity: PET-OMat, harmonic, at constant volume, on a structure that the potential relaxed and DFT didn't, at 298 K", "highest phonon at Γ without LO–TO splitting: PET-OMat, harmonic, on a structure that the potential relaxed and DFT didn't"], "in_general": "The potential, and not DFT, relaxes the crystal. Force constants come from moving each atom in a supercell. A potential has no electric fields or spins, so the LO–TO splitting is missing. In PET-MAD, 14 of 217 non-magnetic crystals known at room temperature have imaginary modes, and nine in ten of the stable ones' entropies lie within 8% of measured ones (CRC Handbook; Robie and Hemingway, 1995). The potential gives the forces, and no DFT is run. Our own scripts relax the crystal, and find the force constants and frequencies at the calculated wavevectors. phonopy interpolates, and the scripts sum over its modes."}, "notes": ["Dispersion: every mode's frequency in cm⁻¹ along three lines from Γ, in the reciprocal axes of the conventional cell, up to the wave that doubles the primitive cell. A point with * is interpolated."], "structure": {"origin_choice": 2, "cell": {"a": 5.444}, "sites": [["Si", "8a", 0.125, 0.125, 0.125]], "relaxed_in": "r²SCAN", "starting_structure": "a measured one from the Crystallography Open Database"}, "values": {"has_no_imaginary_phonon_by_a_learned_potential": true, "lowest_optical_phonon_at_Γ_(negative_if_imaginary)_by_a_learned_potential_in_cm⁻¹": 506, "highest_phonon_at_Γ_without_the_LO_shift_by_a_learned_potential_in_cm⁻¹": 506, "lowest_phonon_among_the_waves_that_double_the_cell_(negative_if_imaginary)_by_a_learned_potential_in_cm⁻¹": 110, "most_imaginary_phonon_(negative_or_0_if_there_is_none)_by_a_learned_potential_in_cm⁻¹": 0, "top_of_the_phonon_spectrum_by_a_learned_potential_in_cm⁻¹": 506, "mean_phonon_frequency_by_a_learned_potential_in_cm⁻¹": 327, "ratio_of_the_lowest_phonon_gap's_upper_edge_to_its_lower_(1_if_there_is_no_gap)_by_a_learned_potential": 1, "zero-point_energy_by_a_learned_potential_in_meV_per_atom": 60.9, "vibrational_entropy_at_298_K_by_a_learned_potential_in_J/(K·mol_of_atoms)": 19.2, "harmonic_heat_capacity_at_298_K_by_a_learned_potential_in_J/(K·mol_of_atoms)": 19.9}, "notes_on_the_results": {"notes": ["Harmonic phonons in the learned potential PET-OMat, which learned PBE, from moving each atom in a supercell at least 18 Å across. The potential itself relaxed the crystal, to 20.43 Å³ per atom, and every value here is for that structure, which DFT didn't relax.", "Stability: no mode is imaginary at the wavevectors that were calculated, and the interpolation finds none between them, though it can miss a weak instability to a uniform strain.", "At Γ the optical modes are at 506 (×3) cm⁻¹. No mode elsewhere is higher.", "On the zone's boundary, where a wave doubles the cell, the lowest mode at each point is 110 cm⁻¹ at L and 152 cm⁻¹ at X. The softest moves the atoms mostly across the wavevector.", "The spectrum has no gap wider than 6 cm⁻¹.", "The mean frequency is 327 cm⁻¹. At 298 K the root-mean-square displacement along one axis is 0.079 Å.", "The zero-point energy is 60.9 meV per atom, and the vibrational free energy, with it, is 35 meV per atom at 298 K, −51 at 600 K and −222 at 1000 K. At 298 K the entropy is 19.2 and the heat capacity at constant volume 19.9 J/(K·mol of atoms), which is 80% of 3R. These leave out anharmonicity, thermal expansion and any part of the electrons or spins.", "Along (ζ, 0, 0), ζ = 0: 0 (×3), 506 (×3); ζ = 1/4*: 81 (×2), 120, 492 (×2), 500; ζ = 1/2: 131 (×2), 235, 463 (×2), 489; ζ = 3/4*: 147 (×2), 330, 450 (×2), 456; ζ = 1: 152 (×2), 407 (×2), 447 (×2).", "Along (ζ, ζ, 0), ζ = 0: as above; ζ = 1/4: 89, 116, 169, 481, 488, 489; ζ = 1/2: 140, 199, 280, 414, 462, 477; ζ = 3/4: 153, 218, 360, 367, 449, 467; ζ = 1: 152 (×2), 407 (×2), 447 (×2).", "Along (ζ, ζ, ζ), ζ = 0: as above; ζ = 1/8*: 59 (×2), 114, 496, 498 (×2); ζ = 1/4*: 94 (×2), 223, 473, 485 (×2); ζ = 3/8*: 107 (×2), 316, 442, 479 (×2); ζ = 1/2: 110 (×2), 380, 401, 479 (×2)."]}, "run_times": {"this_calculation": ["The learned potential PET-OMat, relaxation, and finite-displacement phonons in a supercell (256 atoms, 12 displacements): 18 s on 4 vCPUs (AMD EPYC).", "phonopy, phonon spectrum and thermal properties from given force constants (2 atoms): 2 s on 4 vCPUs (AMD EPYC).", "phonopy, phonon dispersion from given force constants (2 atoms): 1 s on 4 vCPUs (AMD EPYC).", "Together these used 84 vCPU-seconds."]}}